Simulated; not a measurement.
{"formula": "Sr3Fe2O5Br2", "space_group": "I4/mmm", "property": "refractive index and optical absorption", "method": {"name": "r²SCAN+U+rVV10 by independent particles, moved to HSE06's gap, without excitons, local fields, phonons or spin–orbit coupling", "program": "dft", "known_error": "We have no test on magnets, and in our tests on 54 other crystals with direct gaps over 1.2 eV, it missed the refractive index measured below the gap by 3% on average."}, "notes": ["In a magnet one shift for all transitions is crude, and those within an ion's own shell, which colour many such crystals, are missing. Local fields would lower the index and the absorption most for light polarised perpendicular to its layers. In our tests on four layered semiconductors, that index less the one within the layers was 0.2 to 0.6 too high, so a large birefringence may be half the real one, and a small one many times too small or of the wrong sign.", "The onsets share the error of HSE06's gap. In our tests on 44 magnetic insulators of 3d metals, HSE06 missed the measured gap, mostly an edge of absorption, by 0.7 eV on average, and was usually too wide.", "The remaining notes are on the crystal's structure and ground state.", "In our tests on oxides, the gap in r²SCAN with a U missed measured ones by 0.5 eV on average, and was about as often too wide as too narrow.", "r²SCAN+U+rVV10 can choose the wrong magnetic order, or give one to a crystal that really has none."], "values": {"refractive_index_at_long_wavelengths": 2.02, "electronic_permittivity": 4.07, "refractive_index_at_589_nm": 2.08, "refractive_index_at_589_nm_by_polarisation": {"across c": 2.09, "along c": 2.06}, "birefringence_at_long_wavelengths": 0.023, "birefringence_at_589_nm": 0.033, "abbe_number": 21, "onset_of_direct_absorption_at_1_per_μm_eV": 3.87, "onset_above_band_gap_eV": 0.2, "onset_of_direct_absorption_at_10_per_μm_eV": 4.02, "direct_absorption_at_589_nm_per_μm": 0, "efficiency_of_an_ideal_solar_cell_0.5_μm_thick_by_direct_absorption_percent": 0.2}, "structure": {"cell": {"a": 3.956, "c": 25.349}, "sites": [["Sr", "2a", 0, 0, 0], ["Sr", "4e", 0, 0, 0.1457], ["Fe", "4e", 0, 0, 0.4261], ["O", "2b", 0, 0, 0.5], ["O", "8g", 0, 0.5, 0.0836], ["Br", "4e", 0, 0, 0.3]], "relaxed_in": "r²SCAN+U+rVV10 (U = 2.5 eV on Fe)", "starting_structure": "a measured one from the Crystallography Open Database"}, "ground_state": {"method": "r²SCAN+U+rVV10", "program": "dft", "energy_above_hull_meV_per_atom": 0, "magnetic_order": "antiferromagnetic"}, "notes_on_the_results": {"notes": ["Every transition is moved up by 1.03 eV, which makes the least direct gap 3.70 eV, as in HSE06. The band gap in HSE06 is 3.67 eV, and without phonons nothing is absorbed between the two.", "The transition across r²SCAN+U+rVV10's least direct gap is forbidden or nearly so: its Kane energy 2|p|²/m is under 0.01 eV. The first transition at that point whose mean Kane energy is 1 eV or more lies 1.39 eV higher.", "Some polarisation reaches 1 per μm at 3.84 eV, and at 4.50 eV all of them do, a spread of 0.65 eV. By axis, it is first reached at 3.84 eV across c and 4.50 eV along c.", "Up to 11 eV, the mean ε₂, smoothed, has peaks of 1.4 at 4.2 eV, 6.0 at 5.3 eV and 6.0 at 9.3 eV."]}, "run_times": {"this_property": ["HSE06 single point with band energies (24 atoms, 20 k-points, bands at 8 k-points, spin-polarised): 77 s on 16 vCPUs (AMD EPYC).", "r²SCAN+U+rVV10 single point with independent-particle optics, 2 runs (24 atoms, 100 k-points, spin-polarised): 41 s (1 k-point for the optics, 91 empty bands) and 17 min (131 empty bands) on 16 vCPUs.", "Together these used 5.1 vCPU-hours."]}}